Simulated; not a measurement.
{"formula": "TaVF6", "space_group": "R-3m", "property": "relaxed structure and formation energy", "method": {"name": "r²SCAN+U (U = 1 eV on V)", "program": "dft", "known_error": "On oxides and halides with a U in our tests, it missed measured formation enthalpies by 0.03 eV per atom and volumes by 1% on average. Its competing phases and elements may have used one too. Put on one zero, their energies agreed within 0.13 meV per atom in nine of ten, but about one magnetic run in fifty ended in another state."}, "notes": ["The values with spin–orbit coupling rest on a further run, with no atom moved and the spins started along c. All the others leave it out.", "The hull is built from a list of measured and predicted phases of these elements, in the same method. Most of those were relaxed by a learned potential and then loosely by DFT, which in a few left the potential's cell as it was.", "The energies of the metals with a U, and of O₂, F₂ and Cl₂, each have a shift that is fitted to measured formation enthalpies.", "In our tests on fluorides of Cr and Co, the method favoured the metal's higher valence by about 0.2 eV per metal atom, which bears on the energy above the hull.", "The formation energy is relative to bcc Ta, V's fitted energy and F₂'s fitted energy.", "With spin–orbit coupling a gap in r²SCAN+U is usually too narrow, so it needn't be nearer the real one than the gap without.", "The magnetic orders were compared without spin–orbit coupling, which is strong on Ta, and can change which is lowest.", "r²SCAN+U can choose the wrong magnetic order, or give one to a crystal that really has none."], "caution": "Some of these results are doubtful; see the notes after them.", "structure": {"cell": {"a": 5.892, "c": 13.105}, "sites": [["Ta", "3a", 0, 0, 0], ["V", "3b", 0, 0, 0.5], ["F", "18h", 0.1664, 0.8336, 0.5896]], "relaxed_in": "r²SCAN+U (U = 1 eV on V)", "before_relaxation": {"source": "a calculated one from the Alexandria database", "space_group": "R-3m", "cell": {"a": 5.931, "c": 13.533}, "sites": [["Ta", "3a", 0, 0, 0], ["V", "3b", 0, 0, 0.5], ["F", "18h", 0.1664, 0.8336, 0.5908]]}}, "values": {"formation_energy_eV_per_atom": -3.165, "energy_above_hull_meV_per_atom": 82, "band_gap_eV": 0.82, "gap_is_direct": false, "least_direct_gap_eV": 1.04, "density_g_per_cm3": 4.37, "volume_Å3_per_atom": 16.42, "magnetic_order": "ferrimagnetic", "kind_of_order_is_decided_in_this_method": true, "net_moment_μB_per_formula_unit": 2.0, "formation_energy_with_spin_orbit_eV_per_atom": -3.164, "band_gap_with_spin_orbit_eV": 0.71, "dimensions_of_bonding": 3, "is_polar": false, "nearest_neighbours_Å": {"Ta–F": 1.98, "V–F": 2.07}, "neighbours": {"Ta": "6 F at 1.98 Å [TaF₆ octahedron, angles 84 to 96°]", "V": "6 F at 2.07 Å [VF₆ octahedron]", "F": "1 Ta at 1.98 Å and 1 V at 2.07 Å (Ta–F–V 176°)"}, "lowest_mixture_of_other_formulas": [{"formula": "Ta2VF12", "space_group": "P-1", "share_of_atoms": 0.75, "formation_energy_eV_per_atom": -3.43, "structure_is_by_analogy": true}, {"formula": "VF2", "space_group": "P4_2/mnm", "share_of_atoms": 0.225, "formation_energy_eV_per_atom": -2.998, "structure_is_from": "the Materials Project"}, {"formula": "Ta", "space_group": "P-42_1m", "share_of_atoms": 0.025, "formation_energy_eV_per_atom": -0.01, "lies_below_the_elements_reference": true, "structure_is_from": "the Materials Project"}], "energy_above_that_mixture_meV_per_atom": 82}, "notes_on_the_results": {"notes": ["DFT reaches this structure both by itself and after a learned potential has taken the relaxation's first steps. No distortion of lower symmetry was looked for, except any that an order of spins or orbitals brings, so the crystal may be unstable against one.", "Through its 6 F, Ta shares corners with 6 V. Through its 6 F, V shares corners with 6 Ta.", "Another structure of this formula, one built by analogy with a form of NbVF₆, in space group P-1, lies 7 meV per atom below the crystal. That structure has a formation energy of −3.172 eV per atom and 14.7 Å³ per atom, and is listed with 8 atoms in its primitive cell. On its own mesh of k-points, that structure's gap is 0.9 eV in r²SCAN+U (a full calculation may find another magnetic order, and a gap that differs by about 1 eV).", "Occupations of the d shells' natural orbitals, out of 1 for each spin, with U = 1 eV on V: V, majority 0.98 × 3, 0.10 × 2 and minority 0.09 × 2, 0.04, 0.03 × 2.", "The band gap is indirect, from a point near k = (0.31, 0.37, 0.5) to Γ. Both edges of the gap belong to the minority spin. The least direct gap within one spin lies at the zone-boundary point k = (0, 0.5, 1). Here k is in the reciprocal axes of the conventional cell.", "The crystal has moments on Ta, which has no U, and in our tests on such compounds the gap in r²SCAN+U was typically a third of HSE06's."]}, "run_times": {"relaxation_and_ground_state": ["The learned potential PET-OMat, first guess at the structure, which DFT may not use (8 atoms): 7 s on 4 vCPUs (Intel Xeon).", "r²SCAN+U single point, 11 runs (spin-polarised): from 7 s (8 atoms, 6×6×6 k-mesh, light settings) to 19 s (16 atoms, 98 k-points, light settings) on 4 vCPUs (AMD EPYC), summing to 2.2 min.", "r²SCAN+U single point, 3 runs (16 atoms, 108 k-points, spin-polarised, light settings): 9 to 10 s each on 16 vCPUs (AMD EPYC), summing to 29 s.", "r²SCAN+U relaxation, 2 runs (8 atoms, spin-polarised): 15 s (4×4×4 k-mesh, 6 steps) and 17 s (5×5×5 k-mesh, 7 steps) on 4 vCPUs (AMD EPYC).", "r²SCAN+U relaxation (8 atoms, 175 k-points, spin-polarised, 6 steps): 8 s on 16 vCPUs (AMD EPYC).", "r²SCAN+U single point (8 atoms, 175 k-points, light settings): 8 s on 4 vCPUs (AMD EPYC).", "r²SCAN+U single point with band energies (8 atoms, 7×7×7 k-mesh, bands at 114 k-points, spin-polarised): 10 s on 16 vCPUs (AMD EPYC).", "r²SCAN+U single point with band energies, 2 runs (8 atoms, spin-polarised): 12 s (108 k-points, bands at 17 k-points) and 16 s (7×7×7 k-mesh, bands at 20 k-points) on 4 vCPUs (AMD EPYC).", "r²SCAN+U+SOC single point with band energies (8 atoms, 108 k-points, bands at 17 k-points): 52 s on 4 vCPUs (AMD EPYC).", "r²SCAN+U+SOC single point with band energies (8 atoms, 108 k-points, with a search for the band edges over many further k-points): 61 s on 16 vCPUs (AMD EPYC).", "Together these used 46 vCPU-minutes."]}}